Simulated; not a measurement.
{"formula": "K2Mg3O4", "space_group": "C2/c", "property": "band gap", "method": {"name": "HSE06, without phonons or spin–orbit coupling, but for the values that name the coupling", "program": "dft", "known_error": "In our tests on four oxides of alkali or alkaline-earth metals to which it gave over 4 eV, HSE06 was 1.0 to 1.7 eV narrower than the measured band gap."}, "notes": ["HSE06's band edges were sought on its k-mesh, at points where the ground state's bands lie at or near their edges, and where its own levels pointed to a narrower gap. So a place that symmetry doesn't fix is usually taken from those bands, and is only rough.", "Coordinates of k are in the reciprocal axes of the conventional cell.", "In hindsight, the tests on four oxides probably overstate HSE06's error by about a fifth, since for Li₂O and CaO they set its indirect gap against a measured one that is probably direct. With its direct gaps for those two, HSE06 is about 0.8 to 1.35 eV too narrow."], "values": {"band_gap_eV": 4.56, "gap_type": "indirect", "valence_top_at": "near k = (0.89, 0, −0.17)", "conduction_bottom_at": "Γ", "least_direct_gap_eV": 4.6, "least_direct_gap_at": "Γ", "band_gap_with_spin_orbit_eV": 4.56}, "structure": {"cell": {"a": 14.974, "b": 6.401, "c": 5.675, "beta": 102.76}, "sites": [["K", "8f", 0.1165, 0.1188, 0.4915], ["Mg", "4e", 0, 0.5149, 0.25], ["Mg", "8f", 0.1943, 0.3781, 0.0914], ["O", "8f", 0.0621, 0.3307, 0.0465], ["O", "8f", 0.2368, 0.3772, 0.785]], "relaxed_in": "r²SCAN", "starting_structure": "a guess, made by putting other elements into another crystal's structure, and relaxing or resizing it with learned potentials"}, "ground_state": {"method": "r²SCAN", "program": "dft", "energy_above_hull_meV_per_atom": 40, "band_gap_eV": 3.66, "magnetic_order": "none"}, "notes_on_the_results": {"notes": ["Spin–orbit coupling doesn't change the gap in r²SCAN on this structure, and so is taken not to change HSE06's."]}, "run_times": {"this_property": ["HSE06 single point with band energies (18 atoms, 30 k-points, bands at 5 k-points): 10 s on 16 vCPUs (AMD EPYC).", "r²SCAN+SOC single point with band energies (18 atoms, 48 k-points, with a search for the band edges over many further k-points): 22 s on 16 vCPUs (Intel Xeon).", "Together these used 8.5 vCPU-minutes.", "Of these, the runs added for a study of the band edges with spin–orbit coupling (methods run: r²SCAN+SOC) used 5.9 vCPU-minutes.", "A calculation may also rest on runs that weren't added for it."]}}